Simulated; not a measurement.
{"formula": "Bi12TiO20", "space_group": "I23", "property": "orbital make-up of the electronic states", "method": {"name": "r²SCAN, with Löwdin's projections of the states", "program": "our DFT code", "known_error": "In our tests on 61 crystals, our DFT code and VASP agreed within 0.05 eV on a centre and 1 point on a share nine times in ten, but another choice of orbitals often changes a share by 10 to 60% of itself, and typically moves a centre by 0.1 eV, or by 0.3 for an early metal's d and 0.7 for a metal's p."}, "notes": ["Our DFT code projects the states on free atoms' orbitals, made orthogonal by Löwdin's method, and our own script averages over energy, so counts and shares are approximate.", "A shell's centre is the mean energy of the middle 80% of its filled states, over all its element's atoms, and its marks are the means around their 10% and 90% points. Its count includes its share of the bonds, so a formally empty shell has one too.", "What a shell has below the lowest energy that is counted, as in the 2s bands of N, O and F, is left out, so its count can be short.", "Energies are from the valence-band top, and states are counted down to −12 eV, or −17 for Bi 6s. A shell may have gaps between its marks, so its centre is a mean and needn't be a level. Weight in a distant band can pull a mark far out, and the centre too.", "The shares of the highest filled and the lowest empty state are means over any states that are degenerate with them. Those within 0.3 eV can differ, since a flatter band nearby can outweigh that state.", "The rest of the states lies in shells that aren't named, such as most elements' outer s, or in no orbital, as between the atoms. Most metals' empty p shells aren't projected on, so their neighbours' counts and shares take in part of that weight.", "These states are calculated without spin–orbit coupling, which would split Bi 6p.", "The remaining notes are on the crystal's structure and ground state.", "With spin–orbit coupling a gap in r²SCAN is usually too narrow, so it needn't be nearer the real one than the gap without."], "caution": "The crystal's structure or ground state is in some doubt; see the notes after the results.", "values": {"filled_shells": {"Bi 6s": {"electrons_per_atom": 1.7, "centre_eV": -8.13, "lower_mark_eV": -10.0, "upper_mark_eV": -1.0}, "Bi 6p": {"electrons_per_atom": 1.4, "centre_eV": -3.36, "lower_mark_eV": -5.0, "upper_mark_eV": -1.2}, "Ti 3d": {"electrons_per_atom": 2.1, "centre_eV": -2.53, "lower_mark_eV": -4.2, "upper_mark_eV": -1.2}, "O 2p": {"electrons_per_atom": 5.0, "centre_eV": -2.32, "lower_mark_eV": -5.3, "upper_mark_eV": -0.7}}, "shares_within_0.3_eV_of_the_valence_band_top_percent": {"O 2p": 77, "Bi 6s": 15, "Bi 6p": 6, "the rest": 2}, "shares_within_0.3_eV_of_the_conduction_band_bottom_percent": {"Bi 6p": 65, "O 2p": 12, "Bi 6s": 6, "Ti 3d": 2, "the rest": 16}, "shares_of_the_highest_filled_state_percent": {"O 2p": 78, "Bi 6s": 15, "Bi 6p": 5, "the rest": 1}, "shares_of_the_lowest_empty_state_percent": {"Bi 6p": 66, "O 2p": 10, "Bi 6s": 7, "Ti 3d": 2, "the rest": 16}}, "structure": {"cell": {"a": 10.217}, "sites": [["Bi", "24f", 0.0159, 0.1769, 0.3189], ["Ti", "2a", 0, 0, 0], ["O", "8c", 0.1932, 0.1932, 0.1932], ["O", "8c", 0.3967, 0.3967, 0.3967], ["O", "24f", 0.0125, 0.3667, 0.7478]], "relaxed_in": "r²SCAN", "starting_structure": "a calculated one from the Materials Project"}, "ground_state": {"method": "r²SCAN", "program": "our DFT code", "energy_above_hull_meV_per_atom": 0, "magnetic_order": "none"}, "notes_on_the_results": {"notes": ["The remaining notes are on the crystal's structure and ground state.", "The ground state's band edges weren't searched for again with spin–orbit coupling, so its gap with that may be too wide.", "Without spin–orbit coupling, a wide gap in r²SCAN of an oxide of Bi is typically within about 10% of the measured edge of absorption."]}, "run_times": {"this_property": ["Our DFT code, r²SCAN single point with density of states (33 atoms, 4×4×4 k-mesh, 8×8×8 k-mesh for the density of states): 2.1 min on 16 vCPUs (AMD EPYC)."]}}